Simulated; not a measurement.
{"formula": "AlS", "space_group": "C2/m", "property": "one free layer's structure and bands, and the energy to peel it off the crystal", "method": {"name": "r²SCAN+rVV10, with HSE06 for the gap that is marked so", "program": "dft", "known_error": "In our tests its exfoliation energies lay within the wide scatter of measurements for three crystals and 35% under the one measurement for a fourth, the gaps of 11 monolayers were on average a fifth narrower than tunnelling spectra give on a substrate (which itself narrows them), and the ionisation energies of three dichalcogenides were within 0.15 eV of the usual values on a substrate, so that with the narrow gaps their affinities came out 0.4 to 0.6 eV too large, while wide-gap BN's ionisation energy was 1.5 eV too small. Those tests were all without HSE06."}, "notes": ["Here k is in the reciprocal vectors of the layer's cell.", "The layer's values leave out spin–orbit coupling.", "The shortest contact between the crystal's layers is S–S.", "The layer was relaxed with about 14 Å of vacuum between its images, keeping its symmetry, and wasn't tested for distortions or unstable vibrations. Its cell is converged to about 0.3% by its stress, with any steps made between relaxations in fixed cells.", "The space group and the ground state are the bulk crystal's, as are the sizes of the errors in the later notes, though their warnings about the method hold for the layer too.", "The remaining notes are on the crystal's structure and ground state.", "The gap in r²SCAN+rVV10 is typically 20 to 30% too narrow, by our tests."], "caution": "Some of these results are doubtful; see the notes after them.", "structure": {"free_layer": {"layer_group_in_its_standard_setting": "c2/m11", "cell": {"a": 3.597, "b": 10.657, "gamma": 99.72}, "columns": ["element", "x", "y", "height_Å"], "atoms": [["Al", 0.6906, 0.3812, -1.627], ["Al", 0.3057, 0.6115, -0.915], ["Al", 0.058, 0.1161, -0.389], ["Al", 0.942, 0.8839, 0.389], ["Al", 0.6943, 0.3885, 0.915], ["Al", 0.3094, 0.6188, 1.627], ["S", 0.2348, 0.4697, -2.704], ["S", 0.5818, 0.1636, -1.791], ["S", 0.8724, 0.7449, -1.417], ["S", 0.1276, 0.2551, 1.417], ["S", 0.4182, 0.8364, 1.791], ["S", 0.7652, 0.5303, 2.704]], "relaxed_in": "r²SCAN+rVV10"}, "bulk_crystal": {"cell": {"a": 16.025, "b": 3.6, "c": 9.555, "beta": 106.66}, "sites": [["Al", "4i", 0.0748, 0, 0.0961], ["Al", "4i", 0.2365, 0, 0.7065], ["Al", "4i", 0.3471, 0, 0.5618], ["S", "4i", 0.064, 0, 0.3333], ["S", "4i", 0.3555, 0, 0.3229], ["S", "4i", 0.3383, 0, 0.9316]], "relaxed_in": "r²SCAN+rVV10", "starting_structure": "a calculated one from the Alexandria database"}}, "values": {"exfoliation_energy_meV_per_Å2": 13.9, "exfoliation_energy_meV_per_atom": 44, "layer_band_gap_eV": 2.04, "layer_gap_is_direct": false, "layer_least_direct_gap_eV": 2.36, "layer_valence_top_at": "a point near k = (0.09, −0.04)", "layer_conduction_bottom_at": "a point near k = (0.47, 0.27)", "layer_band_gap_hse06_eV": 2.48, "layer_ionisation_energy_eV": 5.26, "layer_electron_affinity_eV": 3.22, "layer_magnetic_order": "none", "layer_thickness_between_outermost_nuclei_Å": 5.41, "layer_strain_when_freed_percent": {"least": -0.6, "greatest": -0.1}, "layer_spacing_in_the_crystal_Å": 6.94, "shortest_contact_between_layers_Å": 3.67}, "ground_state": {"method": "r²SCAN+rVV10", "program": "dft", "energy_above_hull_meV_per_atom": 81, "magnetic_order": "none"}, "notes_on_the_results": {"notes": ["Where the edges lie is less sure than the gap, since other valleys may come close.", "In HSE06, by the DFT code, at the same positions and without spin–orbit coupling, the layer's gap is 2.48 eV, indirect by 0.31 eV. The crystal's gap in HSE06 is 2.10 eV.", "The remaining notes are on the crystal's structure and ground state.", "Another structure of this formula, one built by analogy with a form of GaS, in space group P6_3/mmc, lies 41 meV per atom below the crystal."]}, "run_times": {"this_property": ["r²SCAN+rVV10 single point, 5 runs (12 atoms): from 9 s (84 k-points) to 11 s (21 k-points, cell with vacuum) on 4 vCPUs (AMD EPYC), summing to 51 s.", "r²SCAN+rVV10 single point, 2 runs (12 atoms, 84 k-points): 5 s each on 16 vCPUs (AMD EPYC).", "r²SCAN+rVV10 relaxation in a fixed cell, 4 runs (12 atoms, 21 k-points, cell with vacuum, 6 steps): 7 to 12 s each on 16 vCPUs (AMD EPYC), summing to 36 s.", "r²SCAN+rVV10 single point with band energies, 4 runs (12 atoms, 21 k-points, cell with vacuum): from 11 s (bands at 30 k-points) to 16 s (bands at 47 k-points) on 16 vCPUs (AMD EPYC), summing to 50 s.", "HSE06 single point with band energies (12 atoms, 20 k-points, bands at 4 k-points): 30 s on 32 vCPUs (AMD EPYC).", "HSE06 single point with band energies (12 atoms, 60 k-points, bands at 5 k-points): 14 s on 16 vCPUs (AMD EPYC).", "Together these used 49 vCPU-minutes."]}}